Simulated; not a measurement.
{"formula": "SrCaF4", "space_group": "R-3m", "property": "point defect", "of": {"defect": "interstitial F"}, "method": {"name": "r²SCAN supercell at one k-point, searched from several starting structures in PBEsol, relaxed in VASP, given its energies by single points in our DFT code, corrected for its size, and set against HSE06's band edges", "program": "VASP 6.6.1 for the supercells' structures, with our DFT code for their energies, our DFT code for the band edges and the permittivity, and pydefect 0.10.1 for the correction", "known_error": "This sort of defect wasn't checked systematically, but donors' levels deeper than 0.1 eV were 0.4 eV from measured ones on average, and anion vacancies' 0.6 eV; formation energies were 0.5 eV off for Schottky and Frenkel pairs, nearly all in halides, and a like calculation of neutral oxygen vacancies was 0.8 eV off. All those tests but the oxygen vacancies' had VASP's energies for the supercells, and not our DFT code's. The cells weren't relaxed again in our DFT code, which would usually change the energies only slightly. A capture's relaxation and emission peak are more sensitive to that."}, "notes": ["Charges from +1 to −1 were calculated, in a supercell of 66 atoms whose images lie 10.5 Å apart. There, at one mean-value k-point, away from Γ, VASP relaxed nine defect structures with PBEsol, and then, with r²SCAN, the best at each charge that the defect held. A relaxation stops, often at its first step in the second functional, once it is predicted to gain under 4 meV more in the first or 8 meV in the second, and that gain is counted. One that runs out of steps may have up to 50 meV left. The size correction (after Kumagai and Oba) uses a static permittivity of 6.8 to 7.6 by axis.", "The remaining notes are on the crystal's structure and ground state.", "The gap of a halide in r²SCAN is typically 25 to 35% too narrow, by our tests."], "caution": "Some of these results are doubtful; see the notes after them.", "values": {"host_band_gap_eV": 9.04, "stable_charges": [1, 0, -1], "transition_levels": [{"charges": "+1/0", "above_valence_band_eV": 0.98, "below_conduction_band_eV": 8.05}, {"charges": "0/-1", "above_valence_band_eV": 1.96, "below_conduction_band_eV": 7.07}], "formation_energy_with_fermi_level_at_valence_band_top_eV": {"+1": 0.63, "0": 1.61, "-1": 3.58}, "formation_energy_with_fermi_level_in_mid_gap_eV": -0.94, "growth_for_these_energies": {"favours_the_defect": "most", "chemical_potentials_from_elements_at_0_K_eV": {"F": -1.09}, "in_equilibrium_with": ["the phases into which the crystal would decompose, in its place", "F₂ gas at 1000 K and 1 bar"]}, "opposite_growth": {"chemical_potentials_from_elements_at_0_K_eV": {"F": -6.36}, "in_equilibrium_with": ["the phases into which the crystal would decompose, in its place", "elemental Sr", "solid SrF₂ from the Materials Project"], "adds_to_formation_energy_eV": 5.27}, "unpaired_electrons": {"+1": 0, "0": 1, "-1": 0}, "capture_of_a_carrier": {"charge_before": 0, "captures": "electron", "zero_phonon_line_eV": 7.07, "relaxation_energy_eV": null, "mean_phonon_energy_meV": null, "huang_rhys_factor": null, "classical_barrier_to_nonradiative_capture_eV": null, "emission_peak_if_radiative_eV": null, "emission_width_at_300_K_eV": null}}, "structure": {"cell": {"a": 3.979, "c": 19.408}, "sites": [["Sr", "3a", 0, 0, 0], ["Ca", "3b", 0, 0, 0.5], ["F", "6c", 0, 0, 0.1292], ["F", "6c", 0, 0, 0.3794]], "relaxed_in": "r²SCAN", "starting_structure": "a calculated one from the Alexandria database"}, "ground_state": {"method": "r²SCAN", "program": "our DFT code", "energy_above_hull_meV_per_atom": 15, "magnetic_order": "none"}, "notes_on_the_results": {"notes": ["Aligned by the mean electrostatic potential, HSE06's valence-band top lies 1.04 eV below r²SCAN's, and its conduction-band bottom 0.37 eV above r²SCAN's, whose gap is 7.62 eV with the supercell's settings. Unless it is said below, a deep level stays put while those edges move, so its depth changes by that edge's shift.", "The formation energies and levels are from single points in our DFT code with r²SCAN, at the same k-point, on the structures that VASP relaxed: the perfect cell's and the defect's at charges of +1, 0 and −1. The elements' energies are our DFT code's too, as the chemical potentials are. The structures, the spins, the orbitals that decide which states count and the relaxation that follows a capture are VASP's. So are r²SCAN's own gap and band edges above, and the energy by which the perfect crystal traps a carrier, which therefore compares only roughly with the energies here.", "At a charge of −1, it has 8 F at 2.55 to 2.65 Å, 3 Sr at 2.60 Å and 3 Ca at 2.76 Å. At a charge of 0, with one unpaired electron and 91% of the atoms' spin on two F, it has 1 F at 2.03 Å. At a charge of +1, it has 2 F at 1.71 to 1.78 Å.", "These energies put the crystal 15 meV per atom above its competing phases of other formulas, which is within the functional's error, so it is taken as level with them, which narrows the chemical potentials' range or fixes them. From its element at 0 K, whatever else that would form, it costs 1.09 eV less.", "At a charge of 0 the defect can capture an electron from the conduction-band bottom, which frees 7.07 eV. The energy that the atoms then give to phonons is too sensitive to the small forces that were left on the initial structure, so it isn't given, and nor is what follows from it. Any error in HSE06's gap passes into these energies.", "F₂ is taken as no richer than at 1000 K and 1 bar, and all else is at 0 K. With the Fermi level less than 5.46 eV below the conduction-band bottom its energy is below zero, so it would form until it had pushed the Fermi level back.", "The level (+1/0) lies inside r²SCAN's own valence band, and would leave the gap if it moved with that edge to HSE06's. By this method, the last hole at a charge of +1 is bound hardly more deeply, if at all, than one that traps itself in the perfect crystal, which gains 2.08 eV with its self-interaction avoided. So it may belong or pass to the host, and that charge may not be stable. Each charge's spin was chosen at a k-point that splits degenerate levels, and in PBEsol unless another came close there, so a higher one may be the true one. Only its likeliest places were calculated, so a lower one may have been missed. Only the nearest neighbours are listed, so longer bonds may be left out. HSE06 often makes so wide a gap too narrow, by a few tenths of an eV or, in the widest, by over 2 eV, so levels may lie further from one edge or both than is given, and one just inside the true gap may be missed. The edges' error also passes into the formation energies of charged states, and of those with a shallow or localised carrier.", "Another form of this crystal is 1 meV per atom lower, so this one may be unstable to a distortion that this supercell can't hold."]}, "run_times": {"this_property": ["Our DFT code, r²SCAN single point (6 atoms, 108 k-points): 5 s on 4 vCPUs (Intel Xeon).", "Our DFT code, HSE06 single point with band energies (6 atoms, 64 k-points, bands at 1 k-point): 9 s on 16 vCPUs (AMD EPYC).", "Our DFT code, r²SCAN single point with band energies (6 atoms, 256 k-points, bands at 4 k-points): 8 s on 4 vCPUs (Intel Xeon).", "Our DFT code, r²SCAN DFPT Γ-point phonons, permittivity and Born charges with their ground state (6 atoms, 108 k-points, further k-points of its own for the field's response): 30 s on 4 vCPUs (Intel Xeon).", "pydefect, finite-size charge corrections, 11 runs: 2 to 3 s each on 4 vCPUs (AMD EPYC), summing to 30 s.", "Our DFT code, r²SCAN single point, 4 runs (1 k-point): from 10 s (66 atoms) to 55 s (67 atoms, spin-polarised) on 4 vCPUs (Intel Xeon), summing to 1.9 min.", "Its runs, timed or not, include those on the perfect crystal, and any on an element, but not those behind its hull of competing phases."]}}